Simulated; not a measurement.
{"subject": "Segregation of Cl in place of Ti to the coincidence interface of C54 TiSi2(001) with bcc Ta(110)", "series": ["Guests in place of Ti at the coincidence interface of C54 TiSi2(001) with bcc Ta(110), in which the guest changes", "Cl in place of Ti at the interfaces of TiSi2 (C54), in which the other material or the faces that meet changes"], "method": "Plane-wave PAW r²SCAN, at a cutoff of 360 eV, with no spin–orbit coupling, zero-point energy or entropy. The periodic cell has 168 sites and one guest for every 1.18 nm² of the interface, 8.2 Å from its images. Its size is fixed, and its second interface, whose atoms are held, is 13.0 Å away across the TiSi2. The learned potential PET-MAD proposed forms at the interface from 59 starts. r²SCAN relaxed 6 of those forms, mostly the likeliest to be lowest. The perfect crystal, in a cell of 96 sites, was searched likewise. Throughout, the perfect crystal included, the guest replaces one Ti atom. It may prefer another sort of site, which isn't compared here. A guest beside a vacancy wasn't tried, and a large one may lie lower there. Nor was it tried on the sites of the Ta or inside that, where it may lie lower. Relaxations ran to 0.015 eV/Å, looser than the program's default, on 3 k-points with a Gaussian smearing of 0.25 eV. Each energy is a single point on 22 k-points, at a smearing of 0.15 eV, with a search for lower electronic states, extrapolated to no smearing. In those the program solves a few k-points and interpolates to the rest, which isn't its default, and the search's trials take a coarser mesh. The other cells' meshes are about as dense. The other methods are such single points on r²SCAN's lowest structures, scaled to their own volume of TiSi2: PBEsol (390 eV, lengths × 0.996) and RPBE (390 eV, lengths × 1.0114). Neighbours are an element's atoms up to 1.25 times as far as its nearest. A segregation energy is a form's energy less that of the guest's lowest form in the perfect crystal, so a negative one means that the interface binds it. Whether the guest would dissolve or precipitate isn't tested.", "known_errors": "In our tests on 6 cases at interfaces, twice the area moved the lowest segregation energy by 0.04 eV on average (8% of the mean size, and at most 0.11 eV), and the change in the work of separation by 0.07 eV on average (8% of the mean size, and at most 0.18 eV). Harder searches on other potentials found a form over 0.05 eV lower, in the bulk or at the interface, in none of 20 random cases, and on the faces in 4 of 20. None of those tests had a compound wire or SiO2. ", "lab_check": "Too few measurements could be compared to pass or fail our segregation energies at interfaces. Against the only one, a loosely measured enthalpy at Al's interface with Al₂O₃, r²SCAN bound the guest too weakly, by 57% of the measured size.", "clean_interface": {"method": "r²SCAN", "surface_cells_of_wire_and_partner": [6, 15], "angle_between_their_shortest_lattice_vectors_deg": 10.7, "wire_strain_percent": 0, "partner_principal_strains_percent": [1.6, 0.2], "wire_thickness_A": 13.0, "partner_thickness_A": 9.3, "wire_atoms_in_a_full_layer": 18, "wire_atoms_added_at_the_interface": 0, "wires_outer_layers": [{"atoms": 18, "spacing_from_the_partners_first_layer_A": 2.25}], "pairs_across_the_interface": {"Si-Ta": {"shortest_A": 2.52, "within_3.37_A": {"pairs_per_nm2": 28.8, "mean_A": 2.77}}, "Ti-Ta": {"shortest_A": 2.63, "within_3.96_A": {"pairs_per_nm2": 22.9, "mean_A": 3.26}}}, "work_of_separation_J_m2": 3.99, "work_of_adhesion_against_a_perfect_face_J_m2": 3.99, "work_of_parting_one_layer_within_the_wire_J_m2": 2.99, "found_by": "learned potentials' searches over translations and the number of the wire's formula units, with the lowest forms relaxed in r²SCAN. The orientation and termination were chosen, and the interface was kept sharp."}, "in_the_perfect_crystal": [{"form": "in place of Ti", "r²SCAN": {"site_without_the_guest": {"neighbours": "10 Si at a mean 2.67 Å and 4 Ti at a mean 3.19 Å", "Voronoi_volume_A3": 14.0}, "guest_off_that_site_A": 1.08, "guest_to_neighbours_A": {"Si": [2.23, 2.23], "Ti": [2.61, 2.61]}, "guest_Voronoi_volume_A3": 16.1, "largest_move_of_the_host_A": 0.53, "guest_Bader_charge_e": -0.97}}], "at_the_interface": [{"form": "in place of Ti, 0.6 Å from the plane (the roomiest site)", "such_places_per_nm2": 0.85, "r²SCAN": {"site_without_the_guest": {"neighbours": "6 Si at a mean 2.68 Å, 2 Ti at a mean 3.01 Å and 4 Ta at a mean 3.15 Å", "Voronoi_volume_A3": 16.0}, "guest_off_that_site_A": 0.89, "guest_to_neighbours_A": {"Ta": [2.42, 2.47, 2.47], "Si": [2.92, 3.04, 3.06, 3.09, 3.14, 3.35, 3.47], "Ti": [3.17, 3.82]}, "guest_Voronoi_volume_A3": 17.9, "largest_move_of_the_host_A": 1.06, "guest_Bader_charge_e": -0.81, "segregation_energy_eV": -3.75}}, {"form": "off its site, 0.7 Å from the plane, with one Ti site left empty 2.2 Å away", "such_places_per_nm2": 0.85, "r²SCAN": {"site_without_the_guest": {"neighbours": "8 Si at a mean 2.72 Å, 2 Ta at a mean 2.92 Å and 2 Ti at a mean 3.18 Å", "Voronoi_volume_A3": 15.3}, "guest_off_that_site_A": 2.18, "guest_to_neighbours_A": {"Ta": [2.42, 2.46, 2.61], "Ti": [2.61, 3.22], "Si": [2.75, 3.08, 3.09, 3.11, 3.28]}, "guest_Voronoi_volume_A3": 17.1, "largest_move_of_the_host_A": 1.97, "guest_Bader_charge_e": -0.85, "segregation_energy_eV": -3.24}}, {"form": "in place of Ti, 0.4 Å from the plane", "such_places_per_nm2": 0.85, "r²SCAN": {"site_without_the_guest": {"neighbours": "7 Si at a mean 2.64 Å, 3 Ta at a mean 3.00 Å and 3 Ti at a mean 3.19 Å", "Voronoi_volume_A3": 15.2}, "guest_off_that_site_A": 0.96, "guest_to_neighbours_A": {"Ta": [2.36, 2.39, 2.52], "Si": [2.62, 2.95, 2.95, 3.15, 3.16, 3.24]}, "guest_Voronoi_volume_A3": 16.7, "largest_move_of_the_host_A": 0.57, "guest_Bader_charge_e": -0.84, "segregation_energy_eV": -2.89}}, {"form": "in place of Ti, 0.4 Å from the plane", "such_places_per_nm2": 0.85, "r²SCAN": {"site_without_the_guest": {"neighbours": "7 Si at a mean 2.61 Å, 3 Ta at a mean 2.99 Å and 2 Ti at a mean 3.21 Å", "Voronoi_volume_A3": 15.1}, "guest_off_that_site_A": 0.9, "guest_to_neighbours_A": {"Ta": [2.32, 2.4, 2.56], "Si": [2.47, 2.92, 2.99, 3.05]}, "guest_Voronoi_volume_A3": 16.4, "largest_move_of_the_host_A": 0.4, "guest_Bader_charge_e": -0.85, "segregation_energy_eV": -2.84}}, {"form": "in place of Ti, 0.9 Å from the plane", "such_places_per_nm2": 0.85, "r²SCAN": {"site_without_the_guest": {"neighbours": "8 Si at a mean 2.70 Å, 2 Ta at a mean 2.93 Å and 2 Ti at a mean 3.17 Å", "Voronoi_volume_A3": 15.1}, "guest_off_that_site_A": 0.67, "guest_to_neighbours_A": {"Ta": [2.45, 2.65], "Si": [2.45, 2.76, 2.84, 2.91], "Ti": [2.78]}, "guest_Voronoi_volume_A3": 16.5, "largest_move_of_the_host_A": 0.4, "guest_Bader_charge_e": -0.81, "segregation_energy_eV": -2.83}}, {"form": "in place of Ti, 0.3 Å from the plane", "such_places_per_nm2": 0.85, "r²SCAN": {"site_without_the_guest": {"neighbours": "8 Si at a mean 2.64 Å, 4 Ta at a mean 3.11 Å and 2 Ti at a mean 3.08 Å", "Voronoi_volume_A3": 14.7}, "guest_off_that_site_A": 1.0, "guest_to_neighbours_A": {"Ta": [2.37, 2.37, 2.72, 2.75], "Si": [2.96, 2.96, 2.97, 2.98, 2.98, 3.02, 3.28, 3.36]}, "guest_Voronoi_volume_A3": 16.3, "largest_move_of_the_host_A": 0.29, "guest_Bader_charge_e": -0.84, "segregation_energy_eV": -2.32}}], "lowest_form": {"segregation_energy_eV": {"r²SCAN": -3.75, "PBEsol": -3.57, "RPBE": -3.44}, "agreement": "The methods agree on the sign. In r²SCAN, PBEsol and RPBE the interface binds the guest. They span 0.31 eV, or 8% of the largest."}, "cohesion": {"method": "The cell is parted between its two materials by 13 Å of vacuum, with a dipole correction, and relaxed. The change in the work of separation is the guest's energy on the faces less that in its lowest form at the interface (Rice and Wang's measure), so a positive one strengthens it and a negative one embrittles it. This is ideal brittle parting, with no plasticity, and it matters only as far as the guest gathers there. r²SCAN relaxed 5 of the potential's forms on the faces. The two materials stay joined at the cell's second interface.", "lab_check": "This sort missed its lab check, of the sign of a guest's effect on adhesion. With the guest in the lowest form that counted on either face, r²SCAN (in some cases r²SCAN+rVV10) had the right sign in 12 of 13 cases where it lowers a measured adhesion, and in 6 of 11 where it raises one (3 of 11 before we found values on oxides' faces unsound, and stopped counting them). With the guest kept on the wire's face those were 9 of 13 and 9 of 11. Most of the measurements are loose, and a bare face can be far more reactive than a real one.", "doubts": ["Some of these results are doubtful; see the notes after them."], "with_the_guest_on_the_face_of_the_wire": {"form": "1.7 Å beyond the outermost plane of the face of TiSi2, with one Ti site left empty 3.0 Å away", "r²SCAN": {"site_without_the_guest": {"neighbours": "7 Si at a mean 2.64 Å and 3 Ti at a mean 3.05 Å"}, "guest_off_that_site_A": 2.97, "guest_to_neighbours_A": {"Ti": [2.25]}, "largest_move_of_the_host_A": 2.03, "guest_Bader_charge_e": -0.65, "change_in_work_function_eV": 0.53, "segregation_energy_eV": -6.27}, "change_in_work_of_separation_eV_per_guest": {"r²SCAN": -2.53, "PBEsol": -2.02, "RPBE": -2.6}, "at_this_coverage": {"r²SCAN": {"J_m2": -0.34, "percent_of_the_clean_work": -8.6}}, "agreement": "The methods agree on the sign. In r²SCAN, PBEsol and RPBE it lowers the work of this parting, which isn't the easiest. They span 0.58 eV, or 22% of the largest."}, "with_the_guest_on_the_face_of_the_other_material": {"form": "1.8 Å beyond the outermost plane of the face of Ta, with one Ti site left empty on the other face", "r²SCAN": {"site_without_the_guest": {"neighbours": "6 Si at a mean 2.66 Å and 2 Ti at a mean 2.81 Å"}, "guest_to_neighbours_A": {"Ta": [2.54, 2.55, 2.71]}, "largest_move_of_the_host_A": 0.59, "guest_Bader_charge_e": -0.73, "change_in_work_function_eV": -0.12, "segregation_energy_eV": -7.67}, "change_in_work_of_separation_eV_per_guest": {"r²SCAN": -3.92, "PBEsol": -3.6, "RPBE": -3.76}, "at_this_coverage": {"r²SCAN": {"J_m2": -0.53, "percent_of_the_clean_work": -13.3}}, "agreement": "The methods agree on the sign. In r²SCAN, PBEsol and RPBE it lowers the work of separation of the interface. They span 0.32 eV, or 8% of the largest."}, "notes_on_the_results": {"doubts": ["A form that counts on the faces moves three or more of the host's atoms by over 0.6 Å in this narrow cell, so its energy may depend on the coverage. ", "The clean TiSi2 parts more easily within itself, so this isn't where the joint would break, and its own atoms may also gain by staying on the other face."]}}, "structure": {"about": "The lowest form at the interface, relaxed in r²SCAN, in Å, from the guest outwards. The interface is normal to z.", "cell": [[7.115, 4.132, 0.0], [-7.2, 12.397, 0.0], [-0.696, -0.147, 22.299]], "atoms": "Cl 0.00 0.00 0.00; Ta -0.21 -1.70 1.71; Ta -1.67 0.76 1.65; Ta 1.25 1.42 1.60; Si -1.14 2.65 -0.41; Si 0.16 -1.02 -2.85; Si 1.89 -2.40 -0.09; Si -3.00 -0.51 -0.53; Si 2.55 1.64 -0.82; Ti 0.24 1.69 -2.67; Si -2.03 0.18 -2.66; Si -1.02 -3.29 -0.38; Ta 2.69 -1.07 1.92; Si 2.43 0.16 -2.75; Ti 3.72 -0.60 -0.61; Ta 0.51 -0.12 3.98; Ta -3.01 -2.30 1.50; Ti 1.38 3.89 -0.66; Si -3.84 1.66 -0.11; Ta -0.27 3.84 1.72; Ti -2.25 -2.49 -2.59; Ti 2.45 -2.46 -2.79; Si -2.14 3.08 -2.68; Ta -2.33 -0.73 3.99; Si 0.09 -3.85 -2.66; Ta 1.24 -4.10 1.90; Ta -0.94 2.30 4.04; Ta -3.06 3.19 1.84; Ta -4.49 0.13 1.82; Si 2.56 3.13 -2.82; Si 0.15 0.27 -4.92; Ti 1.32 -4.80 -0.64; Si 3.91 -3.26 -1.00; Ta 1.95 -2.65 4.05; Ta -0.91 -3.19 4.04; Si 0.13 4.42 -2.80; Ta -1.56 -4.73 1.71; Si -0.86 5.21 -0.49; Ta 3.40 0.46 4.04; Ta 1.89 2.86 4.06; Ti -3.39 4.05 -0.67; Si -2.13 -1.11 -4.82; Ti 0.20 -2.49 -4.91; Ti -4.46 1.65 -2.78; Ti -2.19 1.63 -4.81; Ta 4.05 -3.62 1.52; Si 2.60 -1.09 -4.95; Ti 2.56 1.65 -4.86; Si 0.22 3.04 -4.89; Si 4.96 -1.11 -2.77; Ta -3.82 1.74 4.08; Si -1.13 -6.05 -0.50; Si 2.62 -5.22 -2.76; Si -5.93 2.42 -1.01; Ta -0.22 -1.64 6.31; Ta -1.63 0.80 6.31; Ta 4.79 -2.11 4.00; Si -2.22 -3.86 -4.85; Ta 1.22 1.41 6.34; Ta -5.92 2.73 1.52; Ta 0.47 5.34 4.02; Ta -2.41 4.79 4.06; Si -4.60 0.29 -4.91; Si 2.54 -3.87 -4.92; Ta -1.73 6.30 1.73; Ti -2.22 5.82 -2.74; Si 3.84 -5.73 -0.44; Ta 2.69 -1.06 6.28; Si -2.24 4.39 -4.89; Si 4.98 -3.91 -2.94; Si -4.64 4.42 -2.78; Ta 0.50 -5.73 4.07; Si 0.24 -5.19 -4.87; Ti 0.21 -6.61 -2.73; Si -0.96 0.98 -7.05; Ti 1.37 -0.43 -7.08; Si -4.54 3.06 -4.87; Si -1.03 -1.81 -7.04; Ta 3.37 -5.15 4.00; Ta -3.04 -2.20 6.32; Ta 2.65 -6.66 1.68; Ta -0.18 -7.20 1.73; Ta -0.24 3.85 6.34; Ti 4.95 -2.45 -4.96; Si 1.34 2.29 -7.00; Si 1.35 -7.48 -0.45; Ti 0.16 5.79 -4.94; Ta 1.19 -4.22 6.29; Ti 6.16 -4.55 -0.73; Ti -3.36 -0.42 -6.97; Ta -3.14 3.25 6.34; Si 0.12 7.25 -2.93; Ta -4.52 0.25 6.38; Ta -5.27 4.18 4.02; Si 1.43 -3.13 -7.07; Si 3.79 0.96 -6.99; Ti -1.00 3.72 -7.04; Ta -1.62 -4.71 6.35; Si -3.39 2.31 -6.95; Si 3.71 -1.82 -7.09; Ta 4.07 -3.63 6.30; Ti -0.99 -4.54 -7.03; Ti 2.60 -6.60 -4.91; Ta 0.53 -0.12 8.66; Ta 6.20 -4.59 4.03; Si 1.41 5.12 -6.99; Si 5.00 -5.26 -4.98; Ta 1.91 -2.63 8.26; Ta -2.24 -0.71 8.64; Ta -0.91 2.40 8.59; Ta -1.73 6.30 6.31; Ta -5.97 2.72 6.38; Ti 3.77 -4.52 -7.07; Si 1.37 -5.90 -7.00; Ta -0.90 -3.09 8.71; Ta 3.38 0.33 8.64; Ti -0.99 -0.43 -9.24; Si -3.36 5.14 -7.01; Si 0.18 -7.93 -4.96; Si 1.41 0.97 -9.20; Ta 1.97 2.91 8.85; Si -1.06 2.30 -9.21; Si 1.36 -1.81 -9.28; Ta -0.23 -7.21 6.32; Ta -3.76 1.69 8.72; Si -1.04 6.48 -7.10; Ta -4.58 5.69 6.35; Si -3.34 0.98 -9.09; Si -0.91 -3.17 -9.19; Ti -5.75 3.72 -7.00; Si -3.34 -1.82 -9.06; Ti 1.30 3.73 -9.06; Si 6.18 -3.14 -7.09; Ti 3.76 -0.39 -9.19; Ta -2.48 4.73 8.58; Ta 4.72 -2.18 8.70; Ta 0.37 5.44 8.72; Ta 0.44 -5.60 8.64; Ti -3.29 3.70 -9.05; Ti 1.44 -4.56 -9.18; Si 3.85 -3.14 -9.28; Si -0.93 5.13 -9.22; Ta 3.28 -5.15 8.66; Si -0.49 -1.35 10.76; Si -1.01 -5.90 -9.21; Si 1.89 0.21 10.87; Si -5.78 2.32 -9.12; Ti -0.56 1.35 10.99; Ta -5.37 4.21 8.85; Si -3.17 0.12 10.89; Ti 1.91 -2.63 10.87; Si -0.42 4.01 10.74; Ta 6.05 -4.56 8.63; Si -2.97 3.13 10.74; Si 3.80 -5.93 -9.20; Si 2.55 2.99 -10.96; Ti -2.89 -2.53 11.02; Si 1.44 -7.27 -9.06; Si -0.40 -4.17 10.95; Si 4.23 -1.09 10.94; Ti 6.20 -4.52 -9.27; Si 4.32 -3.91 10.75; Si 1.93 -5.47 10.88; Ti -5.25 1.50 11.10; Si -4.52 4.44 -10.96; Ti -2.82 5.79 10.99; Si -0.20 7.03 10.88; Ti -0.41 -6.86 11.02"}, "run_times": ["relaxations with the learned potential PET-MAD, which propose the guest's sites, 3 runs (96 to 168 atoms): 256 to 531 s each on 16 vCPUs (AMD EPYC, Intel Xeon).", "r²SCAN relaxation, 32 runs (96 to 168 atoms): 70 to 2,856 s each on 8 vCPUs (AMD EPYC, Intel Xeon).", "r²SCAN single point, with a search for lower electronic states, in the DFT code, 2 runs (96 atoms): 284 to 466 s each on 8 vCPUs (AMD EPYC, Intel Xeon).", "PBEsol stresses of the perfect crystal, for its lattice, in the DFT code (6 atoms): 76 s on 16 vCPUs (AMD EPYC).", "PBEsol single point, with a search for lower electronic states, in the DFT code, 2 runs (96 atoms): 201 to 206 s each on 8 vCPUs (AMD EPYC).", "RPBE stresses of the perfect crystal, for its lattice, in the DFT code (6 atoms): 59 s on 16 vCPUs (AMD EPYC).", "RPBE single point, with a search for lower electronic states, in the DFT code, 2 runs (96 atoms): 169 to 416 s each on 8 vCPUs (AMD EPYC, Intel Xeon).", "r²SCAN single point, with a search for lower electronic states, in the DFT code, 2 runs (168 atoms): 42 to 70 s each on one H200.", "r²SCAN single point, with a search for lower electronic states, in the DFT code, 6 runs (168 atoms): 629 to 2,462 s each on 16 vCPUs (AMD EPYC, Intel Xeon).", "PBEsol single point, with a search for lower electronic states, in the DFT code, 2 runs (168 atoms): 257 to 693 s each on 16 vCPUs (Intel Xeon).", "RPBE single point, with a search for lower electronic states, in the DFT code, 2 runs (168 atoms): 440 to 501 s each on 16 vCPUs (AMD EPYC, Intel Xeon).", "r²SCAN single point, with a search for lower electronic states, in the DFT code, 2 runs (168 atoms): 79 to 92 s each on one H100.", "PBEsol single point, with a search for lower electronic states, in the DFT code, 3 runs (168 atoms): 32 to 33 s each on one H100.", "RPBE single point, with a search for lower electronic states, in the DFT code, 3 runs (168 atoms): 34 to 40 s each on one H100."]}